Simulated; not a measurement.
{"property": "adsorption energy beyond DFT", "adsorbate": "F", "adsorbate_name": "fluorine atom", "adsorbate_formula": "F", "surface": "W(110), with half a layer of O in threefold hollows (2×1)", "series": ["Adsorption of single atoms on W(110), with half a layer of O in threefold hollows (2×1), changing the element", "Adsorption of the radicals CH3, NH2, OH and F on W(110), with half a layer of O in threefold hollows (2×1), changing the element", "Adsorption of F on metals with adsorbed O, changing the metal, with its usual cover of O"], "definition": "The energy of the slab with one adsorbate, less those of the relaxed clean slab and the free adsorbate, so that a negative one means binding. It has no zero-point, thermal or spin–orbit term.", "slab": "The slab was cut from the bulk crystal, with 4 atomic layers. The lowest 2 are held at the bulk's places. Its cell has 64 W and 8 O, and one adsorbate on one side, which is 0.88 per nm².", "structures": "A value beyond DFT is from single points on r²SCAN+rVV10's lattice and structures, and not at its own minimum. The structure with the adsorbate is the lowest found in which it stays whole, from poses that learned potentials proposed. It is bonded to 2 W of the surface.", "methods": {"RPA": "Exact exchange and the RPA's correlation on PBEsol's orbitals, with PAW, cutoffs of 570 eV for the orbitals and 200 eV for the response, and the DFT code's own corrections for that cutoff and for the mesh. It takes the whole slab, without spin, in a cell 22 Å high, with a shifted 2×2 mesh, and the free adsorbate in a box, spin-polarised, with 1 unpaired electron. The slab has Fermi–Dirac smearing of 0.1 eV.", "the functionals": "Plane-wave PAW DFT, with a dipole correction and Gaussian smearing of 0.2 eV, extrapolated to none. r²SCAN+rVV10 relaxed the slabs at a cutoff of 570 eV with a Γ-centred 3×3 mesh. rev-vdW-DF2, vdW-DF2 and RPBE each relaxed the lowest structure and its references again, with no search of its own (so a looser form may be lower in it) and with the slab scaled to its own lattice, at 510 eV (570 for vdW-DF2). The free adsorbate is in a box, at Γ with 0.01 eV of smearing. The DFT code's cutoffs are the middle of a smooth edge, and its single points have its search for lower electronic states. The slab's runs have no spin, and that with the adsorbate was tested for a magnetic state."}, "known_errors": {"beyond DFT": "This sort of face and adsorbate is unchecked against measurements. Against 14 measured energies of H, O, I, CH₃, CO and NO on late transition metals, RPA erred by 0.12 eV (6%) on average, which met our marks; r²SCAN+rVV10 erred by 0.54 eV (27%) in the same cases. In tests of convergence alone, a finer mesh or a higher response cutoff moved the RPA by 0.01 eV (1%) on average.", "the functionals": "This sort of face wasn't checked against measurements. On others r²SCAN+rVV10 mostly bound small adsorbates too strongly, with mean errors of 23% for atoms, radicals and CO on bare metals, 31% for other molecules there and 41% on bare conducting compounds. Against the RPA on its own structures, on Cu, Ru, Mo and TiN, r²SCAN+rVV10 bound molecules more strongly by 0.42 eV on average (44%, in 38 cases), and atoms and radicals by 0.45 eV (12%, in 17). rev-vdW-DF2 did so by 21% and 13%. In 70 random cases, two searches that were at least as thorough as this one differed by over 0.05 eV in five (by up to 1.2 eV, or about 50%), and in a sixth only one of them found a minimum with the molecule whole. So a lower structure is missed in a few per cent or more. In 25 cases, 1.3 to 2 times the area moved the energy by 0.02 eV on average (1%), and 0.19 at most. On ten metallic faces two more held layers moved CO's and O's energies by 0.06 eV on average (2%), and by 0.13 at most."}, "adsorption_energy_eV": {"RPA": -4.14, "r²SCAN+rVV10": -4.88, "rev-vdW-DF2": -4.92, "vdW-DF2": -4.6, "RPBE": -4.39}, "agreement": "All the methods agree on the sign.", "structure": {"about": "In Å, from the slab's nearest atom, with z along the outward normal.", "cell_ang": [[10.951, 0.0, 0.0], [-3.65, 10.325, 0.0], [0.0, 0.0, 25.0]], "adsorbate": ["F -1.24 0.35 1.64"], "nearest_atoms_of_the_slab": ["W 0.00 0.00 0.00", "W -2.64 -0.04 0.01", "O 1.45 0.91 1.15", "O -3.13 -1.73 1.14", "O -4.05 0.91 1.14", "W -0.92 2.70 -0.08", "W -1.73 -2.64 -0.02", "W -3.55 2.55 -0.01", "O 0.52 3.48 1.13", "W 0.90 -2.50 -0.07"]}, "run_times": ["the RPA on PBEsol's orbitals, in the DFT code, 3 runs (1 to 73 atoms): 12 to 239 s each on one H100."]}